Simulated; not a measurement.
{"formula": "Sc5Si2As", "space_group": "I4/mcm", "property": "orbital make-up of the electronic states", "method": {"name": "r²SCAN, with Löwdin's projections of the states", "program": "our DFT code", "known_error": "In our tests on 61 crystals, our DFT code and VASP agreed within 0.05 eV on a centre and 1 point on a share nine times in ten, but another choice of orbitals often changes a share by 10 to 60% of itself, and typically moves a centre by 0.1 eV, or by 0.3 for an early metal's d and 0.7 for a metal's p."}, "notes": ["Our DFT code projects the states on free atoms' orbitals, made orthogonal by Löwdin's method, and our own script averages over energy, so counts and shares are approximate.", "A shell's centre is the mean energy of the middle 80% of its filled states, over all its element's atoms, and its marks are the means around their 10% and 90% points. Its count includes its share of the bonds, so a formally empty shell has one too.", "Energies are from the Fermi level, and states are counted down to −17 eV. A shell may have gaps between its marks, so its centre is a mean and needn't be a level. Weight in a distant band can pull a mark far out, and the centre too.", "Densities of states are of both spins, and are converged to about 5%, except beside narrow peaks and in dips. Those at the Fermi level are averaged over about 0.1 eV, so beside a steep edge they take in its tail.", "The rest of the states lies in shells that aren't named, such as most elements' outer s, or in no orbital, as between the atoms. Most metals' empty p shells aren't projected on, so their neighbours' counts and shares take in part of that weight.", "The d shell of Sc is wide enough to take in part of the neighbours' states, so its weight in the filled states and at the Fermi level can be too high.", "The remaining notes are on the crystal's structure and ground state.", "r²SCAN can give a metal moments that are too large, or that the real one lacks, and can choose the wrong order."], "values": {"filled_shells": {"Sc 3d": {"electrons_per_atom": 1.9, "centre_eV": -1.63, "lower_mark_eV": -5.3, "upper_mark_eV": -0.2}, "Si 3p": {"electrons_per_atom": 3.3, "centre_eV": -2.73, "lower_mark_eV": -5.2, "upper_mark_eV": -1.3}, "As 4s": {"electrons_per_atom": 1.6, "centre_eV": -11.51, "lower_mark_eV": -11.7, "upper_mark_eV": -10.3}, "As 4p": {"electrons_per_atom": 4.1, "centre_eV": -3.55, "lower_mark_eV": -4.7, "upper_mark_eV": -2.2}}, "states_at_the_fermi_level_per_eV_per_atom": 0.76, "mean_states_per_eV_per_atom_in_ranges_from_the_fermi_level": {"−1.5 to 0 eV": 0.53, "−0.3 to 0 eV": 1.0, "0 to 0.3 eV": 0.71, "0 to 1.5 eV": 0.72}, "shares_at_the_fermi_level_percent": {"Sc 3d": 84, "Si 3p": 6, "As 4p": 1, "the rest": 9}, "states_at_the_fermi_level_per_eV_per_atom_of_its_element": {"Sc 3d": 1.03, "Si 3p": 0.17, "As 4s": 0.009, "As 4p": 0.048}}, "structure": {"cell": {"a": 7.024, "c": 12.686}, "sites": [["Sc", "4c", 0, 0, 0], ["Sc", "16l", 0.1668, 0.6668, 0.1456], ["Si", "8h", 0.3709, 0.8709, 0], ["As", "4a", 0, 0, 0.25]], "relaxed_in": "r²SCAN", "starting_structure": "a calculated one from the Alexandria database"}, "ground_state": {"method": "r²SCAN", "program": "our DFT code", "energy_above_hull_meV_per_atom": 67, "magnetic_order": "ferromagnetic"}, "notes_on_the_results": {"notes": ["Within 1.5 eV of the Fermi level the density of states, per eV and atom and averaged over about 0.1 eV, is highest (1.11) at +0.70 eV. It stays above half of that from −0.58 to +1.03 eV. Within 1.5 eV of the Fermi level it is lowest (0.098) at −1.25 eV."]}, "run_times": {"this_property": ["Our DFT code, r²SCAN single point with density of states (16 atoms, 6×6×6 k-mesh, 11×11×11 k-mesh for the density of states, spin-polarised): 1.8 min on 16 vCPUs (Intel Xeon)."]}}